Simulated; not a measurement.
{"film": "amorphous Ga₂O₃", "defect": "one added H", "method": "Plane-wave PAW DFT in VASP 6.6.1, with the potentials In_d, Ga_d_GW, Zn, O and H, at 450 eV, in a periodic amorphous cell of about 72 metal atoms, made self-consistent at the one k-point (¼, ¼, ¼). Each run begins with a rough one in PBEsol, which in a charged cell gives a BRMIX warning, as it starts from neutral atoms. Every run is a single point at a structure that r²SCAN relaxed in our DFT code, in a cell that a learned potential had quenched. A defect's structure is a minimum from a search about one site. It needn't be the lowest there, nor its charge the stable one. The cell has one defect for about 100 O, and a uniform background cancels any charge. Its O are matched to the perfect film's by the least movement, which also names any vacant site, and a distance from the defect is from the nearest of that site and its H. r²SCAN and LAK are meta-GGAs, and HSE06 is a screened hybrid. A quadrupole coupling, as NMR sees it, is C_Q = eQV_zz/h, where V_zz is the largest principal value in size of the electric field gradient at the nucleus, with the atoms at rest and no spin. η is that tensor's asymmetry, from 0 to 1, and near 1 the sign of C_Q means little. Q is 2.85783 for ²H, −25.58 for ¹⁷O, 772 for ¹¹⁵In, 107 for ⁷¹Ga and 122 for ⁶⁷Zn, in mb (Pyykkö, Mol. Phys. 116, 1328, 2018), the last good to 8%. The cores are frozen, so their polarisation is left out. The atoms described are any H, any hydroxyl's O, the nearest metal to any H on metal and, where electrons are trapped, the nearby metal or pair of metals whose spheres gain most s electrons in r²SCAN. Beside an H, those must also match the metals that hold the electrons in our DFT code. If that leaves no O or no metal, the most changed one is added, which is that within 4 Å whose 1s level the defect moves most, up or down. In, Ga and Zn count as bonded to O within 2.65, 2.35 and 2.5 Å, and to H within 2.45, 2.2 and 2.25, and H to O within 1.3.", "film's_making": "The film is modelled by 8 cubic, periodic and stoichiometric cells of 180 atoms, with no surface and no hydrogen of their own. A learned potential cooled each from a melt, at 10 K/ps from 1,900 to 700 K, at no pressure. r²SCAN relaxed the cells to zero pressure, though a cube keeps a shear stress of about 1 GPa, and aged them: it put a vacancy (neutral, and +2) or a proton at each O, or a hydride beside each metal atom, relaxed, undid that and relaxed again, and kept any form that was over 0.04 eV lower with no O–O or metal–metal bond. A wider search can still find lower ones. A sputtered or ALD film isn't made so, and its structure may differ.", "known_errors": "Against PySCF's r²SCAN with all electrons in 11 small molecules, the gradients at In, Ga and Zn were on average 10 to 12% too small with the usual potentials, and 2 to 4% with semicore ones, which free the next s and p shells. With either they were about 4% too small at O, and 3% too large at H. In four cells of amorphous InGaZnO₄, semicore potentials raised In's by 10%, Ga's by 9% and Zn's by 4%. No value here is corrected for that. In five defects' cells with the usual potentials, a cutoff of 600 eV or four k-points moved an element's in r²SCAN by under 1% on average. No larger cell was tried, and no second code has repeated a film.", "lab_check": "Against seven measured couplings of Zn, Ga and O in crystalline oxides and hydroxides, r²SCAN's median miss was 20%, which misses our bar of 15%, LAK's 20% and HSE06's 18%. r²SCAN's were 20 to 26% too small at three Ga, 43% at the one Zn, and up to 17% too large at three O. With semicore potentials, which we tried afterwards, its median miss was 18%. We found none at In or H, or in a film.", "series": "Quadrupole couplings: added H atoms in amorphous Ga₂O₃", "cell": {"name": "cell 3, site 144", "atoms_with_no_defect": "Ga72 O108", "side_Å": 12.74, "film's_density_g/cm³": 5.26}, "charge": "−1", "hydrogen_is": "a hydroxyl", "atoms_within_4_Å_of_the_defect_or_described_below,_by_their_numbers_in_this_cell,_xyz_in_Å": "H 180: 0.00 0.00 0.00; O 160: -0.94 -0.04 -0.27; O 144: 1.59 0.70 0.26; Ga 25: -1.14 1.15 -1.73; O 89: 0.32 -2.25 -0.75; Ga 62: -1.47 -1.91 -0.10; Ga 58: 0.91 1.56 1.78; O 97: -0.87 1.23 2.20; Ga 18: 2.24 0.77 -1.56; O 126: 0.62 1.47 -2.40; O 72: -1.04 2.73 -0.48; O 145: 0.05 -2.12 2.23; Ga 10: -1.94 2.29 1.10; Ga 41: 3.02 -0.40 1.10; Ga 44: 0.96 -2.98 0.80; O 111: -2.55 -1.44 1.40; O 154: 1.90 -0.01 2.79; O 168: -2.36 -0.07 -2.48; O 103: 2.55 -2.18 1.38; O 127: 3.64 -0.58 -0.70; O 125: -3.50 1.39 0.50; O 88: 2.41 -0.58 -2.89; O 113: 0.84 3.51 1.26; O 171: -2.50 -2.70 -1.36; Ga 2: 0.05 -3.11 -2.47; Ga 47: -1.69 -2.24 2.84; Ga 50: -1.10 -2.63 -4.56", "about_this_form": ["Its H is bonded as at charge +1, and metals nearby trap the two further electrons. Except in Ga-rich films with no In, such forms nearly always lie over their site's form at +1 in HSE06, even with the Fermi level at the conduction edge.", "The film doesn't go back once this defect is undone, so its changes include a lasting rearrangement."], "nuclei": [{"nucleus": "²H of atom 180", "is": "a hydroxyl's H", "neighbours_(and_how_many_O_each_metal_has)": "nearest O at 0.980 and 1.76 Å; its O has Ga at 1.89 Å (5 O), Ga at 1.96 Å (5 O)", "C_Q_MHz": {"r²SCAN": 0.239, "LAK": 0.238, "HSE06": 0.241}, "η": {"r²SCAN": 0.09, "LAK": 0.09, "HSE06": 0.09}}, {"nucleus": "¹⁷O of atom 160", "is": "a hydroxyl's O", "neighbours_(and_how_many_O_each_metal_has)": "Ga at 1.89 Å (5 O), Ga at 1.96 Å (5 O); H at 0.980 Å", "from_the_defect_Å": 0.98, "in_the_perfect_film": "Ga at 1.76 Å (4 O), Ga at 1.80 Å (4 O)", "moved_from_there_Å": 0.67, "in_the_perfect_film_in_r²SCAN": {"C_Q_MHz": -5.66, "η": 0.63}, "C_Q_MHz": {"r²SCAN": 6.81, "LAK": 6.72, "HSE06": 6.92}, "η": {"r²SCAN": 0.51, "LAK": 0.61, "HSE06": 0.5}}, {"nucleus": "⁷¹Ga of atom 2", "is": "a metal with a share of the trapped electrons", "neighbours": "O at 1.88, 1.94 and 1.95 Å; nearest metal Ga at 2.43 Å", "from_the_defect_Å": 3.97, "in_the_perfect_film": "O at 1.82, 1.83, 1.88 and 1.90 Å; nearest metal Ga at 2.98 Å", "moved_from_there_Å": 0.33, "s_electrons_gained_in_r²SCAN": 0.12, "in_the_perfect_film_in_r²SCAN": {"C_Q_MHz": -16.3, "η": 0.36}, "C_Q_MHz": {"r²SCAN": -26.8, "LAK": -28.3, "HSE06": -27.9}, "η": {"r²SCAN": 0.54, "LAK": 0.51, "HSE06": 0.53}}, {"nucleus": "⁷¹Ga of atom 50", "is": "a metal with a share of the trapped electrons", "neighbours": "O at 1.92, 1.97, 2.00 and 2.10 Å; nearest metal Ga at 2.43 Å", "from_the_defect_Å": 5.37, "in_the_perfect_film": "O at 1.87, 1.88, 1.91, 1.94 and 1.96 Å; nearest metal Ga at 2.90 Å", "moved_from_there_Å": 0.27, "s_electrons_gained_in_r²SCAN": 0.1, "in_the_perfect_film_in_r²SCAN": {"C_Q_MHz": 14.9, "η": 0.24}, "C_Q_MHz": {"r²SCAN": -21.4, "LAK": -22.7, "HSE06": -22.4}, "η": {"r²SCAN": 0.98, "LAK": 0.93, "HSE06": 0.95}}], "other_atoms_within_4_Å": {"columns": "the atom (and its neighbours), its distance from the defect in Å, C_Q in MHz in the perfect film in r²SCAN, the same here in r²SCAN, LAK and HSE06, and η here in r²SCAN", "rows": ["O 144 (Ga3) 1.76 5.57 -4.53 -4.32 -4.70 0.84", "Ga 25 (5 O, was 4 O) 2.37 20.2 19.5 19.5 20.1 0.12", "O 89 (Ga3) 2.40 4.84 4.87 4.60 5.00 0.77", "Ga 62 (5 O, was 4 O) 2.42 23.8 22.6 22.7 23.0 0.21", "Ga 58 (5 O) 2.54 15.5 14.0 14.3 14.6 0.47", "O 97 (Ga3) 2.66 6.48 6.31 6.03 6.45 0.19", "Ga 18 (5 O) 2.84 13.8 13.2 13.2 13.5 0.62", "O 126 (Ga3) 2.88 6.07 6.58 6.21 6.76 0.30", "O 72 (Ga4) 2.96 2.34 -2.31 -2.23 -2.35 0.76", "O 145 (Ga3) 3.08 5.19 4.93 4.56 5.20 0.31", "Ga 10 (4 O) 3.20 12.7 9.7 9.7 10.0 0.56", "Ga 41 (5 O) 3.24 -16.1 18.9 19.1 19.3 0.73", "Ga 44 (4 O, was 5 O) 3.24 -20.3 19.3 19.2 19.9 0.92", "O 111 (Ga3) 3.25 6.44 6.39 6.00 6.58 0.46", "O 154 (Ga4) 3.38 -3.10 -2.97 -2.84 -3.07 0.64", "O 168 (Ga3) 3.43 4.36 3.98 3.61 4.21 0.67", "O 103 (Ga3) 3.63 5.32 5.11 4.86 5.21 0.14", "O 127 (Ga4) 3.75 3.40 2.94 2.83 3.00 0.90", "O 125 (Ga3) 3.80 6.14 5.33 5.05 5.47 0.02", "O 88 (Ga3) 3.81 5.95 5.94 5.55 6.15 0.52", "O 113 (Ga4, was Ga3) 3.82 3.48 2.68 2.58 2.73 0.38", "O 171 (Ga3) 3.93 5.98 5.16 4.89 5.34 0.03", "Ga 47 (4 O) 3.99 17.3 -18.1 -18.0 -18.7 0.93"]}, "run_times": ["r²SCAN ground state, with core levels and field gradients, in VASP, 2 runs (180 to 181 atoms): 475 to 839 s each on 16 vCPUs (Intel Xeon).", "LAK ground state, with core levels and field gradients, in VASP (181 atoms): 651 s on 16 vCPUs (AMD EPYC).", "HSE06 ground state, with core levels and field gradients, in VASP (181 atoms): 3,119 s on 16 vCPUs (Intel Xeon)."]}